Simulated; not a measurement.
{"formula": "Tl2TiGe3O9", "space_group": "P6_3/m", "property": "relaxed structure and formation energy", "method": {"name": "r²SCAN", "program": "our DFT code", "known_error": "On oxides and halides in our tests, it missed measured formation enthalpies by 0.07 eV per atom and volumes by 1% on average. Its competing phases and elements may have used any of our builds. Put on one zero, their energies agreed within 0.13 meV per atom in nine of ten, but about one magnetic run in fifty ended in another state."}, "notes": ["A learned potential took the relaxation's first steps, and DFT finished it. No distortion of lower symmetry was looked for, except any that an order of spins or orbitals brings, so the crystal may be unstable against one.", "The values with spin–orbit coupling rest on a further run, with no atom moved. All the others leave it out. In our tests on six compounds, our DFT code and VASP differed by 0.01 eV per atom on average in the coupling's effect on the formation energy.", "The hull is built from a list of measured and predicted phases of these elements, in the same method. Most of those were relaxed by a learned potential and then loosely by DFT, which in a few left the potential's cell as it was.", "In our tests the cohesive energies of 22 transition metals missed by 0.4 eV per atom on average, and a compound carries its elements' errors in proportion.", "Without spin–orbit coupling, which lowers free atoms of Tl, Pb, Bi and Po, the cohesive energy is too high.", "A label such as O1 counts that element's sites, in the structure's order.", "The formation energy is relative to hcp Tl, ω-Ti (lower in r²SCAN than its usual form), diamond Ge and O₂ molecules.", "Our list of phases has no other structure of this formula, so none was compared.", "In a wide-gap oxide of Ti, V, Nb, Ta, Mo or W, the gap in r²SCAN is typically 0 to 15% below the measured edge of absorption, by our tests."], "values": {"formation_energy_eV_per_atom": -1.932, "energy_above_hull_meV_per_atom": 2, "cohesive_energy_eV_per_atom": 5.0, "band_gap_eV": 3.11, "gap_is_direct": true, "least_direct_gap_eV": 3.11, "density_g_per_cm3": 6.2, "volume_Å3_per_atom": 14.62, "magnetic_order": "none", "formation_energy_with_spin_orbit_eV_per_atom": -1.907, "band_gap_with_spin_orbit_eV": 3.05, "least_direct_gap_with_spin_orbit_eV": 3.05, "dimensions_of_bonding": 3, "is_polar": false, "nearest_neighbours_Å": {"Ge–O": 1.73, "Ti–O": 1.96, "Tl–O": 2.83}, "neighbours": {"Tl": "9 O (3 at 2.83, 3 at 3.17 and 3 at 3.23 Å) [3 more O at 3.58 Å]", "Ti": "6 O at 1.96 Å [TiO₆ octahedron]", "Ge": "4 O (2 at 1.73, 1 at 1.77 and 1 at 1.79 Å) [GeO₄ tetrahedron, angles 103 to 117°]", "O1": "2 Ge at 1.77 and 1.79 Å (131° apart) and 2 Tl at 3.17 Å", "O2": "1 Ge at 1.73 Å, 1 Ti at 1.96 Å (Ge–O–Ti 138°) and 2 Tl at 2.83 and 3.23 Å"}, "shortest_distances_of_other_pairs_Å": {"Ge–Ge": 3.23, "Ti–Ge": 3.44, "Tl–Ge": 3.67}, "lowest_mixture_of_other_formulas": [{"formula": "GeO2", "space_group": "P4_2/mnm", "share_of_atoms": 0.392, "formation_energy_eV_per_atom": -1.818, "structure_is_from": "the Materials Project"}, {"formula": "Tl8Ge5O14", "space_group": "R-3c", "share_of_atoms": 0.375, "formation_energy_eV_per_atom": -1.406, "structure_is_from": "the Materials Project"}, {"formula": "Tl2Ti6O13", "space_group": "C2/m", "share_of_atoms": 0.233, "formation_energy_eV_per_atom": -2.98, "structure_is_by_analogy": true}], "energy_above_that_mixture_meV_per_atom": 2}, "measured": ["Measured at an unlisted temperature: a = 6.990 Å and c = 10.267 Å (Choisnet et al., Journal of Solid State Chemistry, 1973; COD 1001115). The relaxed volume is 1.0% larger. In the measured cell, the relaxed fractional coordinates put every atom within 0.11 Å of its measured place.", "Measured: volume 14.48 Å³/atom (diffraction)."], "structure": {"cell": {"a": 6.991, "c": 10.364}, "sites": [["Tl", "4f", "1/3", "2/3", 0.0553], ["Ti", "2b", 0, 0, 0], ["Ge", "6h", 0.3669, 0.1221, 0.25], ["O", "6h", 0.476, 0.4108, 0.25], ["O", "12i", 0.0027, 0.7716, 0.6078]], "relaxed_in": "r²SCAN", "before_relaxation": {"source": "a measured one from the Crystallography Open Database", "space_group": "P6_3/m", "cell": {"a": 6.99, "c": 10.267}, "sites": [["Tl", "4f", "1/3", "2/3", 0.0557], ["Ti", "2b", 0, 0, 0], ["Ge", "6h", 0.3676, 0.1244, 0.25], ["O", "6h", 0.4652, 0.401, 0.25], ["O", "12i", 0.0015, 0.7813, 0.6159]]}}, "notes_on_the_results": {"notes": ["Through its 9 O, Tl shares a face with 1 Tl, edges with 3 Tl, 3 Ti and 3 Ge, and corners with 6 Ge. Through its 6 O, Ti shares edges with 6 Tl, and corners with 6 Ge. Through its 4 O, Ge shares edges with 2 Tl, and corners with 4 Tl, 2 Ti and 2 Ge (Ge–O–Ge 131°).", "The relaxed crystal is itself among the listed phases, one from the Materials Project, and the Materials Project or the COD lists a sample in its space group.", "No moments survive from a start with parallel spins.", "The band gap is direct, at M."]}, "run_times": {"relaxation_and_ground_state": ["The learned potential PET-MAD, first guess at the structure, which DFT may not use (30 atoms): 15 s on 4 vCPUs (AMD EPYC).", "Our DFT code, r²SCAN single point (30 atoms, 48 k-points, spin-polarised): 75 s on 4 vCPUs (AMD EPYC 7R43).", "Our DFT code, r²SCAN relaxation (30 atoms, 48 k-points, 6 steps): 19 s on 4 vCPUs (AMD EPYC 9R45).", "Our DFT code, r²SCAN relaxation (30 atoms, 108 k-points, 2 steps): 7 s on 16 vCPUs (AMD EPYC).", "Our DFT code, r²SCAN single point with band energies (30 atoms, 48 k-points, bands at 25 k-points): 10 s on 16 vCPUs (AMD EPYC).", "Our DFT code, r²SCAN single point with band energies (30 atoms, 48 k-points, bands at 7 k-points): 20 s on 4 vCPUs (AMD EPYC).", "Our DFT code, r²SCAN single point (30 atoms, 18 k-points): 14 s on 4 vCPUs (AMD EPYC).", "Our DFT code, r²SCAN+SOC single point with band energies (30 atoms, 18 k-points, bands at 7 k-points): 15 s on 16 vCPUs (AMD EPYC).", "Together these used 18 vCPU-minutes."]}}